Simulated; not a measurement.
{"formula": "ZrTa4Nb", "space_group": "P-3m1", "property": "electric field gradients and quadrupole couplings", "method": {"name": "r²SCAN", "program": "dft", "known_error": "In our tests on 74 crystals, 83 quadrupole couplings of various elements lay typically 10% from the measured ones, and within 25% four times in five, though small ones can be far off."}, "notes": ["The gradients are for atoms at rest. Vzz is the tensor's principal value of largest size. A coupling is the size of eQVzz/h, for the isotope's tabulated quadrupole moment Q (Stone, IAEA, INDC(NDS)-0833, 2021). A site's number counts its element's sites in the structure's order.", "Spin–orbit coupling is left out, which can move the gradients at and beside Ta. In our tests it moved some heavy elements' by next to nothing, and Bi's in Bi₂Se₃ by over half."], "caution": "Some of these results are doubtful; see the notes after them.", "values": {"sites": {"Zr": {"Vzz_1e21_V_per_m2": -0.72, "asymmetry": 0.0, "isotope": "91Zr", "quadrupole_coupling_size_MHz": 3.08, "highest_NQR_line_MHz": 0.925}, "Ta1": {"Vzz_1e21_V_per_m2": -6.35, "asymmetry": 0.0, "isotope": "181Ta", "quadrupole_coupling_size_MHz": 487, "highest_NQR_line_MHz": 104}, "Ta2": {"Vzz_1e21_V_per_m2": 0.39, "asymmetry": 0.0, "isotope": "181Ta", "quadrupole_coupling_size_MHz": 30.0, "highest_NQR_line_MHz": 6.44}, "Nb": {"Vzz_1e21_V_per_m2": 4.67, "asymmetry": 0.0, "Vzz_axis": "along c (towards a neighbouring Zr)", "isotope": "93Nb", "quadrupole_coupling_size_MHz": 36.1, "highest_NQR_line_MHz": 6.02}}}, "structure": {"cell": {"a": 4.733, "c": 5.778}, "sites": [["Zr", "1a", 0, 0, 0], ["Ta", "2d", "1/3", "2/3", 0.1642], ["Ta", "2d", "1/3", "2/3", 0.6606], ["Nb", "1b", 0, 0, 0.5]], "relaxed_in": "r²SCAN", "starting_structure": "a calculated one from the Alexandria database"}, "ground_state": {"method": "r²SCAN", "program": "dft", "energy_above_hull_meV_per_atom": 98, "magnetic_order": "none"}, "notes_on_the_results": {"notes": ["By Löwdin's projections, Nb's d orbitals hold 4.42 electrons, and dxy + dx²−y² − (dxz + dyz)/2 − dz² is −0.04, with z along the axis of Vzz. These counts move charge from anions to cations, so they compare only between sites with like neighbours, and to about 0.03 electron. A positive imbalance makes Vzz more positive, but uneven p orbitals, which aren't counted, often outweigh it.", "At Zr, Ta1 and Ta2, a coarser mesh of k-points may change the gradient by up to a quarter, or by 0.04 × 10²¹ V/m² where it is small."]}, "run_times": {"this_property": ["r²SCAN single point with electric field gradients (6 atoms, 3,888 k-points): 17 s on 16 vCPUs (AMD EPYC).", "r²SCAN single point with electric field gradients (6 atoms, 2,112 k-points): 22 s on 4 vCPUs (AMD EPYC).", "r²SCAN single point (6 atoms, 972 k-points): 13 s on 4 vCPUs (AMD EPYC).", "Together these used 6.9 vCPU-minutes."]}}